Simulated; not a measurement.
{"series": "The residual resistivity of NbSi2 (C40) with vacancies on sites of Nb", "what_changes": "their number", "about": "These values are gathered from the members' own records, and the series may have further members that aren't given here. A pair of members is compared in the methods that have both. The methods disagree on it if two put it in opposite orders, each by more than any stated margin, and it's otherwise too close to tell if one is within that margin. Signs are counted likewise. A percentage is null where the mean size is within the margin. Agreement between methods doesn't show that they're right.", "quantities": [{"quantity": "the residual resistivity, in µΩ·cm", "methods_and_checks": ["The Kubo–Greenwood formula on plane-wave DFT in VASP, with our own extrapolation from an added scattering rate η to none, in three random supercells of about 200 sites, with their atoms at rest after relaxations by a learned potential and then PBEsol. The cells' scatter leaves a value unsure by several per cent or more, in all the methods alike, so close members' order is unsure. We didn't calculate whether a crystal would hold so much disorder. We compared about 680 of our results with about 3 defects for each 100 sites, in PBEsol, with the dilute limit by another method and program, which they needn't match exactly. In hosts with ample carriers, about 530 defects with no spin gave a median of 0.99 times that limit, with four fifths between 0.78 and 1.22 times, and all between 0.3 and 2.5. Another 70 weak scatterers, whose limit is under 5 µΩ·cm, gave 0.8 to 2.3 times, and 34 that were run with spin 0.2 to 1.9. In semimetals and other hosts with few carriers, 46 gave 0.1 to 3.3 times. That leaves out the cases that we call unresolved and ten whose guests lay in another place, and no larger amount was compared. The functionals share these errors, so their spread is no bound on them. This method narrowly passed its lab check on crystals. r²SCAN (or PBEsol, for three with moments) was off by a factor of 1.32 on average, where our limit for passing is 1.35, against the measured residual resistivities of 21 crystals with 2 to 26% of vacancies or solutes. It gave 0.6 to 1.3 times the measured value, but 3.5 times for one nitride whose perfect crystal is unstable. It put in the right order all ten pairs that differ only in amount, and whose measured values differ by over 20%. None had interstitials or exchanged atoms, and none was of NiAl, TiN, Ru, Mo, Rh or Ir."], "members": [{"member": "3.2 for each 100 of all its sites, which is 10% of its Nb sites", "r²SCAN": 170.0, "PBEsol": 173.0, "LDA": 173.0}, {"member": "5.8 for each 100 of all its sites, which is 17% of its Nb sites", "r²SCAN": 205.0, "PBEsol": 204.0, "LDA": 205.0}, {"member": "12.2 for each 100 of all its sites, which is 37% of its Nb sites", "r²SCAN": 207.0, "PBEsol": 199.0, "LDA": 199.0}], "agreement": {"margin": 2.0, "all methods": {"on_each_member's_sign": {"agree": 3, "disagree": 0}, "on_each_pair's_order": {"agree": 2, "disagree": 0, "too_close_to_tell": 1}}, "PBEsol against r²SCAN": {"on_each_member's_sign": {"agree": 3, "disagree": 0}, "on_each_pair's_order": {"agree": 2, "disagree": 0, "too_close_to_tell": 1}, "mean_difference": -2.0, "mean_absolute_difference_as_percent_of_the_mean_size": 2.1, "mean_absolute_difference_in_changes_between_members_as_percent_of_their_mean_size": 29.7}, "LDA against r²SCAN": {"on_each_member's_sign": {"agree": 3, "disagree": 0}, "on_each_pair's_order": {"agree": 2, "disagree": 0, "too_close_to_tell": 1}, "mean_difference": -1.67, "mean_absolute_difference_as_percent_of_the_mean_size": 1.9, "mean_absolute_difference_in_changes_between_members_as_percent_of_their_mean_size": 29.7}}}]}